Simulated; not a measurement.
{"formula": "InV6Se8", "space_group": "P-1", "property": "orbital make-up of the electronic states", "method": {"name": "r²SCAN, with Löwdin's projections of the states", "program": "our DFT code", "known_error": "In our tests on 61 crystals, our DFT code and VASP agreed within 0.05 eV on a centre and 1 point on a share nine times in ten, but another choice of orbitals often changes a share by 10 to 60% of itself, and typically moves a centre by 0.1 eV, or by 0.3 for an early metal's d and 0.7 for a metal's p."}, "notes": ["Our DFT code projects the states on free atoms' orbitals, made orthogonal by Löwdin's method, and our own script averages over energy, so counts and shares are approximate.", "A shell's centre is the mean energy of the middle 80% of its filled states, over all its element's atoms, and its marks are the means around their 10% and 90% points. Its count includes its share of the bonds, so a formally empty shell has one too.", "Energies are from the valence-band top, and states are counted down to −17 eV. A shell may have gaps between its marks, so its centre is a mean and needn't be a level. Weight in a distant band can pull a mark far out, and the centre too.", "The shares of the highest filled and the lowest empty state are means over any states that are degenerate with them. Those within 0.3 eV can differ, since a flatter band nearby can outweigh that state.", "The rest of the states lies in shells that aren't named, such as most elements' outer s, or in no orbital, as between the atoms. Most metals' empty p shells aren't projected on, so their neighbours' counts and shares take in part of that weight.", "These states are calculated without spin–orbit coupling, which would split In 5p and Se 4p.", "The remaining notes are on the crystal's structure and ground state.", "A non-collinear magnetic order, of which none was calculated, may be lower.", "r²SCAN can choose the wrong magnetic order, or give one to a crystal that really has none."], "caution": "The crystal's structure or ground state is in some doubt; see the notes after the results.", "values": {"filled_shells": {"In 5s": {"electrons_per_atom": 1.8, "centre_eV": -4.1, "lower_mark_eV": -6.3, "upper_mark_eV": -1.8}, "In 5p": {"electrons_per_atom": 1.0, "centre_eV": null, "lower_mark_eV": null, "upper_mark_eV": -1.2}, "V 3d": {"electrons_per_atom": 3.8, "centre_eV": -1.7, "lower_mark_eV": -4.7, "upper_mark_eV": -0.3}, "Se 4p": {"electrons_per_atom": 4.7, "centre_eV": -3.55, "lower_mark_eV": -5.6, "upper_mark_eV": -1.6}}, "shares_within_0.3_eV_of_the_valence_band_top_percent": {"V 3d": 77, "Se 4p": 20, "In 5p": 1, "the rest": 2}, "shares_within_0.3_eV_of_the_conduction_band_bottom_percent": {"V 3d": 46, "In 5p": 40, "Se 4p": 9, "In 5s": 1, "the rest": 4}, "shares_of_the_highest_filled_state_percent": {"V 3d": 73, "Se 4p": 24, "In 5p": 1, "the rest": 2}, "shares_of_the_lowest_empty_state_percent": {"In 5p": 47, "V 3d": 41, "Se 4p": 8, "the rest": 4}}, "structure": {"cell": {"a": 3.666, "b": 9.735, "c": 9.784, "alpha": 119.62, "beta": 90.22, "gamma": 90.6}, "sites": [["In", "1a", 0, 0, 0], ["V", "2i", 0.2392, 0.49, 0.3609], ["V", "2i", 0.243, 0.6373, 0.124], ["V", "2i", 0.2586, 0.8734, 0.5162], ["Se", "2i", 0.2468, 0.9518, 0.3018], ["Se", "2i", 0.2515, 0.3472, 0.0471], ["Se", "2i", 0.2536, 0.3317, 0.6671], ["Se", "2i", 0.2563, 0.6968, 0.6523]], "relaxed_in": "r²SCAN", "starting_structure": "a calculated one, made by putting other elements into a structure from the Materials Project or the Crystallography Open Database and relaxing it with the learned potential PET-OMat"}, "ground_state": {"method": "r²SCAN", "program": "our DFT code", "energy_above_hull_meV_per_atom": 53, "magnetic_order": "antiferromagnetic"}, "notes_on_the_results": {"notes": ["Part of In 5p lies far down, among the s bands, which pull its lower mark down to −13.6 eV, and can pull its centre too, which comes out at −5.22 eV, so neither is given as a value.", "The remaining notes are on the crystal's structure and ground state.", "The crystal's relaxation began in space group P-6 with 15 atoms in the primitive cell, and didn't keep that symmetry.", "Calculated moments can open a gap as narrow as this crystal's in one that is really a metal, as r²SCAN's do in TaSe₂, though a real gap may also be wider."]}, "run_times": {"this_property": ["Our DFT code, r²SCAN single point with density of states (30 atoms, 80 k-points, 392-point k-mesh for the density of states, spin-polarised): 8.7 min on 16 vCPUs (AMD EPYC)."]}}